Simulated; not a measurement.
{"guest": "As", "face": "Ti₅Si₃(0001)", "about": "As in place of Si, from the face inwards. That bears on whether it gathers at the face of a growing film of Ti5Si3, or is buried in it. The face was cut from the crystal with a = 7.44, c = 5.10 Å, with Si and Ti outermost. In r²SCAN+rVV10 a thinner clean slab has a lower magnetic state, which isn't used.", "method": "Plane-wave PAW DFT in VASP 6.6.1, with its usual datasets at 450 eV. rev-vdW-DF2 made the structures, from the proposals of the learned potential PET-MAD. RPBE, BEEF-vdW and r²SCAN+rVV10 are single points on those, with all lengths scaled to each one's own lattice. The face is an ideal one, in a small cell with no other defect, and energies are electronic unless they say otherwise. The slab is Ti28Si18, 12.8 Å thick with its lowest 16 atoms held, in a cell of 0.48 nm² by 26.3 Å. Its k-mesh is 3×3 for structures and 5×5 for energies, which are extrapolated from a Gaussian smearing of 0.2 eV, and have a dipole correction. The slab's runs have no spin, and each state was tested for a magnet from one start in rev-vdW-DF2. Against rev-vdW-DF2's, lengths are +1.1% in RPBE, +0.2% in BEEF-vdW, +0.0% in r²SCAN+rVV10. The guest is counted from AsH3 less 3/2 H2, in the gas, and the atom that it replaces from solid Si, which needn't be in equilibrium with this compound.", "search": "One Si atom was replaced in each of 3 of its planes. At each site, PET-MAD relaxed 32 starts up to 1.5 Å off the site, and DFT the lowest one or two that stayed within 2.4 Å of it and left the other atoms on theirs. Any structure in which whole planes of the film had slid was set aside, even if lower, since these values are for the unfaulted film. The guest may be lower between the atoms, on top of the face, or where a neighbour has filled the site, none of which is sought here, and nor is any barrier.", "known_errors": ["Our check against measurements, mostly quoted ones, had only lone atoms in pure metals, with no halogen and only two on a lattice site. It added the interstitials' zero-point energies. For the deepest H's energy against the enthalpy of solution in the bulk, in 14 cases (H), rev-vdW-DF2 was off by a mean 0.11 eV (24% of their mean size), and by 21% in the changes between them, which met our mark. The first figure is 42% in RPBE, 52% in BEEF-vdW and 23% in r²SCAN+rVV10. For the face's state against the deepest, beside the enthalpy of segregation, in 15 cases (C, S, Si and H), rev-vdW-DF2 was off by a mean 0.29 eV (23% of their mean size), and by 56% in the changes between them, which missed our mark. The first figure is 25% in RPBE, 25% in BEEF-vdW and 30% in r²SCAN+rVV10. Those on a lattice site were off by 0.70 eV (50%) and 0.75 eV (79%), against measurements that we had marked beforehand as weak.", "In random samples, the differences between a case's states and tops moved by a mean 0.01 eV (1% of their mean size) and at most 0.10 eV, in 174 cases, with two more k-points each way in rev-vdW-DF2. Lone atoms' formation energies then moved by a mean 0.01 eV (1% of their mean size) and at most 0.14 eV, in 171 cases. The Bader charges' grid wasn't tested.", "Our DFT code, a second code with its own datasets, differed on the energies between states and tops by a mean 0.02 eV (1% of their mean size) and at most 0.14 eV, in 122 cases, and in r²SCAN+rVV10 by a mean 0.02 eV (1% of their mean size) and at most 0.15 eV, in 122 cases. It didn't repeat the formation energies.", "On lattice sites, a larger slab moved those differences in rev-vdW-DF2 by a mean 0.11 eV (13% of their mean size) and at most 0.53 eV, in 18 cases, and the formation energies by a mean 0.09 eV (5% of their mean size) and at most 0.59 eV, in 20 cases.", "Between the atoms, a larger slab moved those differences in rev-vdW-DF2 by a mean 0.08 eV (4% of their mean size) and at most 0.37 eV, in 9 cases, and the formation energies by a mean 0.05 eV (4% of their mean size) and at most 0.20 eV, in 9 cases.", "With three times the starts, on the same potential, 1 of 119 states and 1 of 15 tops were new or over 0.05 eV lower."], "sites": [{"site_under_the_outermost_atoms_Å": 0.0, "the_guest_lies": "in the site", "formation_energy_eV": {"rev-vdW-DF2": -2.08, "RPBE": -1.56, "BEEF-vdW": -1.92, "r²SCAN+rVV10": -2.05, "range": "0.52 eV, 27% of their mean size", "signs": "agree"}, "energy_over_that_at_5.1_Å_eV": {"rev-vdW-DF2": -0.81, "RPBE": -0.88, "BEEF-vdW": -0.91, "r²SCAN+rVV10": -0.86, "range": "0.10 eV, 12% of their mean size", "signs": "agree"}, "in_rev-vdW-DF2": {"move_off_the_site_Å": 0.13, "height_over_the_clean_face's_outermost_atoms_Å": 0.13, "nearest_neighbours_Å": {"Ti": [2.55, 2.55, 2.61, 2.61, 2.83, 2.87]}, "bader_charge_e": -1.36, "largest_move_of_a_film_atom_Å": 0.13, "it_and_its_neighbours_Å": "As 0.00 0.00 0.13; Ti -2.39 0.83 -0.20; Ti 0.47 2.49 -0.20; Ti -1.38 -1.81 -1.15; Ti 2.26 0.29 -1.15; Ti 1.40 -2.43 -0.28; Ti -0.50 0.86 -2.56"}}, {"site_under_the_outermost_atoms_Å": 2.6, "the_guest_lies": "in the site", "formation_energy_eV": {"rev-vdW-DF2": -1.25, "RPBE": -0.66, "BEEF-vdW": -0.99, "r²SCAN+rVV10": -1.15, "range": "0.59 eV, 58% of their mean size", "signs": "agree"}, "energy_over_that_at_5.1_Å_eV": {"rev-vdW-DF2": 0.02, "RPBE": 0.02, "BEEF-vdW": 0.02, "r²SCAN+rVV10": 0.03, "range": "0.01 eV, of values near zero", "signs": "too near zero to tell"}, "in_rev-vdW-DF2": {"move_off_the_site_Å": 0.04, "height_over_the_clean_face's_outermost_atoms_Å": -2.59, "nearest_neighbours_Å": {"Ti": [2.59, 2.59, 2.62, 2.62, 2.62, 2.7, 2.72, 2.72, 2.76], "Si": [3.06, 3.13]}, "bader_charge_e": -1.59, "largest_move_of_a_film_atom_Å": 0.06, "it_and_its_neighbours_Å": "As 0.00 0.00 -2.59; Ti -2.02 1.61 -2.60; Ti -2.02 -1.61 -2.60; Ti -1.02 0.00 -0.18; Ti 0.81 -2.15 -3.86; Ti 0.81 2.15 -3.86; Ti 2.70 0.00 -2.59; Ti 0.81 -2.14 -1.13; Ti 0.81 2.15 -1.13; Ti -1.06 0.00 -5.14; Si 1.63 0.00 -5.18; Si 1.67 0.00 0.06"}}, {"site_under_the_outermost_atoms_Å": 5.1, "the_guest_lies": "in the site", "formation_energy_eV": {"rev-vdW-DF2": -1.27, "RPBE": -0.68, "BEEF-vdW": -1.01, "r²SCAN+rVV10": -1.18, "range": "0.59 eV, 57% of their mean size", "signs": "agree"}, "in_rev-vdW-DF2": {"move_off_the_site_Å": 0.04, "height_over_the_clean_face's_outermost_atoms_Å": -5.14, "nearest_neighbours_Å": {"Ti": [2.57, 2.57, 2.63, 2.63, 2.64, 2.64, 2.72, 2.77, 2.77], "Si": [3.06, 3.07]}, "bader_charge_e": -1.56, "largest_move_of_a_film_atom_Å": 0.05, "it_and_its_neighbours_Å": "As 0.00 0.00 -5.14; Ti -2.40 0.91 -5.12; Ti 0.42 2.53 -5.12; Ti 2.28 0.35 -6.41; Ti -1.44 -1.80 -6.41; Ti -1.44 -1.80 -3.84; Ti 2.28 0.35 -3.84; Ti 1.36 -2.35 -5.11; Ti -0.52 0.90 -7.71; Ti -0.52 0.90 -2.57; Si 0.83 -1.43 -7.72; Si 0.81 -1.41 -2.53"}}], "run_times": ["rev-vdW-DF2 single points on a crystal at several volumes in VASP, 2 runs (2 to 16 atoms): 395 to 1,258 s each on 16 vCPUs (AMD EPYC, Intel Xeon).", "RPBE single points on a crystal at several volumes in VASP, 2 runs (2 to 16 atoms): 23 to 595 s each on 16 vCPUs (AMD EPYC).", "BEEF-vdW single points on a crystal at several volumes in VASP, 2 runs (2 to 16 atoms): 395 to 1,285 s each on 16 vCPUs (AMD EPYC, Intel Xeon).", "r²SCAN+rVV10 single points on a crystal at several volumes in VASP, 2 runs (2 to 16 atoms): 367 to 1,272 s each on 16 vCPUs (AMD EPYC, Intel Xeon).", "a search with the learned potential PET-MAD, 4 runs (46 atoms): 36 to 55 s each on 16 vCPUs (AMD EPYC).", "rev-vdW-DF2 relaxation of a slab in VASP, with the learned potential PET-MAD choosing the steps, 5 runs (46 atoms): 575 to 848 s each on 16 vCPUs (AMD EPYC, Intel Xeon).", "rev-vdW-DF2 single point on a slab in VASP, with Bader's charges by critic2, 4 runs (46 atoms): 708 to 1,215 s each on 16 vCPUs (AMD EPYC, Intel Xeon).", "RPBE, BEEF-vdW and r²SCAN+rVV10 single points on a slab in VASP, 4 runs (46 atoms): 2,937 to 4,206 s each on 16 vCPUs (AMD EPYC).", "rev-vdW-DF2 test for spin in VASP, 4 runs (46 atoms): 1,793 to 6,630 s each on 16 vCPUs (AMD EPYC, Intel Xeon).", "rev-vdW-DF2 relaxation of a molecule, and its single points in four functionals, in VASP, 2 runs (2 to 4 atoms): 132 to 254 s each on 16 vCPUs (AMD EPYC)."]}